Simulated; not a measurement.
{"formula": "NiIr8", "space_group": "I4/mmm", "property": "electron–phonon coupling and superconductivity", "method": {"name": "Harmonic phonons and their coupling to the electrons by linear response in r²SCAN, without spin–orbit coupling, and then the isotropic Eliashberg equations, with an assumed μ* of 0.13, the conventional value (arXiv:cond-mat/9604124), which we take at the phonons' root mean square energy", "program": "dft", "known_error": "In our tests on 39 superconductors it gave 0.3 to 5.5 times the measured transition temperature, and typically 1.3 times, on 20 its λ was typically 1.5 times the value inferred from experiment, and a few metals that hardly superconduct, or don't, got transitions of up to 12 K."}, "notes": ["The mesh of phonons stands for a supercell 11 Å wide. The electrons' smearing of 0.4 eV, with which the phonons were calculated, can hide a weak charge-density wave. For the sums over the Fermi surface, the phonons and their coupling were interpolated onto a much denser mesh.", "Spin fluctuations are left out, and if they are strong here they would lower the transition, or remove it. Spin–orbit coupling is left out, which may matter with Ir.", "Our own script gets the gap at 0 K, which is Δ and not 2Δ, from the isotropic transition by Mitrović's fit, the coherence length from that gap, and the penetration depth from λ and the plasma energy, as means over directions for a crystal without defects."], "caution": "Some of these results are doubtful; see the notes after them.", "values": {"electron_phonon_coupling_lambda": 0.46, "lambda_by_the_element_that_moves": {"Ni": 0.04, "Ir": 0.42}, "three_lowest_branches_share_of_lambda_percent": 11, "most_strongly_coupled_share_of_the_zone_that_gives_half_of_lambda_percent": 46, "superconducting_temperature_K": 0.91, "superconducting_temperature_at_other_mu_star_K": {"0.10": 1.7, "0.16": 0.41}, "superconducting_temperature_anisotropic_K": 0.99, "superconducting_temperature_by_mcmillans_formula_K": 1.0, "superconducting_temperature_by_allen_and_dynes_formula_K": 1.0, "superconducting_gap_meV": 0.14, "london_penetration_depth_nm": 39, "coherence_length_nm": 460, "sommerfeld_coefficient_with_phonon_enhancement_mJ_per_K2_per_mol_of_formula_units": 32, "states_of_both_spins_at_fermi_level_per_eV_per_atom": 1.03, "plasma_energy_eV": 6.2, "root_mean_square_fermi_speed_1e6_m_per_s": 0.44, "coupling_weighted_logarithmic_mean_phonon_energy_meV": 17, "coupling_weighted_root_mean_square_phonon_energy_meV": 18, "lambda_times_mean_square_phonon_energy_meV2": 150, "phonon_energy_below_which_half_of_lambda_lies_meV": 17, "highest_phonon_energy_meV": 26}, "structure": {"cell": {"a": 8.09, "c": 3.816}, "sites": [["Ni", "2a", 0, 0, 0], ["Ir", "8h", 0.3329, 0.3329, 0], ["Ir", "8i", 0.3329, 0, 0]], "relaxed_in": "r²SCAN", "starting_structure": "a calculated one from the Alexandria database"}, "ground_state": {"method": "r²SCAN", "program": "dft", "energy_above_hull_meV_per_atom": 33, "magnetic_order": "none"}, "notes_on_the_results": {"notes": ["The anisotropic transition temperature is from equations that let the gap vary over the Fermi surface, and follow the density of states away from the Fermi level. At a quarter of that temperature, the middle 90% of the states at the Fermi level have gaps of 0.117 to 0.179 meV, a spread of 42% of their mean. With a transition under 1 K, that spread is unsure, and isn't among the values.", "With an eighth of the points on the mesh for the Fermi surface, λ comes out within 1%, and the transition within 0.1 K. The full mesh's density of states is within 3% of the converged one. The phonons' own mesh wasn't refined. The phonons were calculated directly at none of the wavevectors that would double the primitive cell, so an instability there could be missed."]}, "run_times": {"this_property": ["r²SCAN single point, 2 runs (9 atoms): 6 s (81 k-points) and 13 s (648 k-points) on 4 vCPUs (AMD EPYC).", "r²SCAN relaxation (9 atoms, 320 k-points, 4 steps): 15 s on 4 vCPUs (AMD EPYC).", "r²SCAN DFPT electron–phonon coupling with its ground state, Boltzmann resistivity and Eliashberg equations (9 atoms, 9×9×9 k-mesh, 3×3×3 q-mesh, 22×22×22 fine k- and q-mesh): 2.1 h on 60 vCPUs (Intel Xeon).", "Together these used 127 vCPU-hours."]}}